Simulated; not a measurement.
{"formula": "C18H22NiO14", "space_group": "P-1", "property": "relaxed structure and formation energy", "method": {"name": "r²SCAN+rVV10", "program": "dft", "known_error": "On molecular and organic crystals with hydrogen in our tests, none with a Hubbard U, it put 14 formation energies 0.1 eV per atom below their measured enthalpies, and made volumes 5% too small, on average. Its competing phases and elements may have used any of our builds. Put on one zero, their energies agreed within 0.13 meV per atom in nine of ten, but about one magnetic run in fifty ended in another state."}, "notes": ["The hull is built from a list of measured and predicted phases of these elements, in the same method. Most of those were relaxed by a learned potential and then loosely by DFT, which in a few left the potential's cell as it was.", "In our tests the cohesive energies of 22 transition metals missed by 0.4 eV per atom on average, and a compound carries its elements' errors in proportion.", "The formation energy leaves out zero-point energy, which matters with so much hydrogen.", "The cohesive energy is relative to free atoms, and not to free molecules.", "An organic compound can lie far above the hull and still keep, since its bonds change only over high barriers.", "The groups are judged by their atoms' distances, and leave out bonds to metals.", "A label such as H1 counts that element's sites, in the structure's order.", "Our list of phases has no other structure of this formula, so none was compared.", "Its gap is called direct or indirect in the zone of the magnetic cell, which is twice as large as the crystal's primitive cell and folds its bands.", "Without a U, the gap in r²SCAN+rVV10 of a compound with moments on an open d shell can be several times too narrow.", "r²SCAN+rVV10 can choose the wrong magnetic order, or give one to a crystal that really has none."], "structure": {"cell": {"a": 4.856, "b": 5.507, "c": 18.181, "alpha": 98.91, "beta": 94.1, "gamma": 95.91}, "sites": [["Ni", "1a", 0, 0, 0], ["H", "2i", 0.0153, 0.6628, 0.7692], ["H", "2i", 0.1553, 0.6643, 0.8999], ["H", "2i", 0.1987, 0.6308, 0.5149], ["H", "2i", 0.2227, 0.352, 0.9545], ["H", "2i", 0.2729, 0.7781, 0.2499], ["H", "2i", 0.3736, 0.9018, 0.8999], ["H", "2i", 0.3667, 0.2997, 0.6835], ["H", "2i", 0.3643, 0.4056, 0.3343], ["H", "2i", 0.3744, 0.1236, 0.4275], ["H", "2i", 0.4486, 0.2863, 0.015], ["H", "2i", 0.4815, 0.606, 0.189], ["C", "2i", -0.0078, 0.2137, 0.2718], ["C", "2i", -0.0055, 0.7262, 0.432], ["C", "2i", 0.0016, 0.8972, 0.3767], ["C", "2i", 0.1754, 0.784, 0.1342], ["C", "2i", 0.2102, 0.1444, 0.6813], ["C", "2i", 0.2143, -0.0135, 0.7339], ["C", "2i", 0.2027, 0.2516, 0.3296], ["C", "2i", 0.2108, 0.0941, 0.3823], ["C", "2i", 0.3839, 0.7781, 0.1996], ["O", "2i", 0.0471, 0.3577, 0.8702], ["O", "2i", 0.2023, 0.4353, 0.5689], ["O", "2i", 0.2129, 0.7603, 0.4807], ["O", "2i", 0.2572, 0.8125, 0.931], ["O", "2i", 0.2402, 0.9291, 0.0894], ["O", "2i", 0.256, 0.3193, 0.0062], ["O", "2i", 0.4124, 0.0133, 0.7923]], "relaxed_in": "r²SCAN+rVV10", "before_relaxation": {"source": "a measured one from the Crystallography Open Database", "space_group": "P-1", "cell": {"a": 4.941, "b": 5.796, "c": 18.362, "alpha": 96.94, "beta": 94.82, "gamma": 97.91}, "sites": [["Ni", "1a", 0, 0, 0], ["H", "2i", 0.0025, 0.7013, 0.764], ["H", "2i", 0.1502, 0.6831, 0.9163], ["H", "2i", 0.1867, 0.6493, 0.507], ["H", "2i", 0.2372, 0.3608, 0.9658], ["H", "2i", 0.3029, 0.7713, 0.2416], ["H", "2i", 0.32, 0.877, 0.9068], ["H", "2i", 0.3375, 0.2845, 0.6874], ["H", "2i", 0.3448, 0.3607, 0.3325], ["H", "2i", 0.3509, 0.1041, 0.4199], ["H", "2i", 0.416, 0.282, 0.0082], ["H", "2i", 0.4786, 0.631, 0.1898], ["C", "2i", 0.0001, 0.1939, 0.2706], ["C", "2i", 0.0008, 0.7206, 0.4305], ["C", "2i", 0.0075, 0.8874, 0.3749], ["C", "2i", 0.1865, 0.7775, 0.1315], ["C", "2i", 0.2013, 0.1546, 0.6835], ["C", "2i", 0.203, 0.0007, 0.7357], ["C", "2i", 0.2076, 0.2315, 0.3288], ["C", "2i", 0.2119, 0.0784, 0.3811], ["C", "2i", 0.3949, 0.7728, 0.197], ["O", "2i", 0.0293, 0.3674, 0.8731], ["O", "2i", 0.1974, 0.4407, 0.5732], ["O", "2i", 0.2042, 0.7538, 0.4806], ["O", "2i", 0.2319, 0.8164, 0.9299], ["O", "2i", 0.2452, 0.923, 0.0876], ["O", "2i", 0.2696, 0.2998, 0.003], ["O", "2i", 0.3983, 0.0266, 0.7953]]}}, "values": {"formation_energy_eV_per_atom": -0.619, "energy_above_hull_meV_per_atom": 154, "cohesive_energy_eV_per_atom": 4.89, "band_gap_eV": 3.09, "gap_is_direct": false, "least_direct_gap_eV": 3.1, "density_g_per_cm3": 1.82, "volume_Å3_per_atom": 8.65, "magnetic_order": "antiferromagnetic", "kind_of_order_is_decided_in_this_method": true, "net_moment_μB_per_formula_unit": 0.0, "covalent_groups_of_non_metals_per_formula_unit": {"C9H7O5": 2, "H2O": 4}, "dimensions_of_bonding": 0, "is_polar": false, "nearest_neighbours_Å": {"H–O": 0.98, "H–C": 1.08, "C–O": 1.23, "C–C": 1.39, "Ni–O": 2.03}, "neighbours": {"Ni": "6 O (2 at 2.03, 2 at 2.04 and 2 at 2.07 Å) [NiO₆ octahedron]", "H1, H5, H7, H8, H9 and H11": "1 C at 1.08 to 1.10 Å", "H2, H3 and H4": "1 O at 0.98 to 1.02 Å, facing 1 O at 1.57 to 1.71 Å (O–H···O 158 to 175°)", "H6 and H10": "1 O at 0.98 Å, facing 1 O at 1.85 to 1.99 Å (O–H···O 136 to 154°)", "C1, C5, C7 and C8": "1 H at 1.08 to 1.09 Å and 2 C at 1.39 to 1.40 Å (C–C–C 119 to 121°)", "C2 and C4": "2 O at 1.23 to 1.31 Å (124 to 126° apart) and 1 C at 1.48 to 1.51 Å", "C3": "3 C (1 at 1.39, 1 at 1.40 and 1 at 1.48 Å)", "C6": "1 O at 1.36 Å and 2 C at 1.39 and 1.40 Å", "C9": "2 H at 1.09 and 1.10 Å (109° apart), 1 O at 1.42 Å and 1 C at 1.51 Å (O–C–C 110°)", "O1 and O2": "1 C at 1.23 to 1.26 Å", "O3": "1 H at 1.02 Å and 1 C at 1.31 Å", "O4 and O6": "2 H at 0.98 to 0.99 Å (109° apart) and 1 Ni at 2.03 to 2.07 Å", "O5": "1 C at 1.26 Å and 1 Ni at 2.04 Å (C–O–Ni 128°)", "O7": "2 C at 1.36 and 1.42 Å (117° apart)"}, "lowest_mixture_of_other_formulas": [{"formula": "H2O", "space_group": "R-3", "share_of_atoms": 0.6, "formation_energy_eV_per_atom": -1.067, "structure_is_from": "the Materials Project"}, {"formula": "C", "share_of_atoms": 0.309}, {"formula": "NiCO3", "space_group": "R-3c", "share_of_atoms": 0.091, "formation_energy_eV_per_atom": -1.456, "structure_is_from": "the Materials Project"}], "energy_above_that_mixture_meV_per_atom": 154}, "measured": ["Measured at an unlisted temperature: a = 4.941 Å, b = 5.796 Å, c = 18.362 Å, α = 96.94°, β = 94.82° and γ = 97.91° (Acta Crystallographica E, 2004; COD 2203037). The relaxed volume is 7.5% smaller. In the measured cell, the relaxed fractional coordinates put every atom but H within 0.15 Å of its measured place, and every H within 0.33 Å. A measured place of H is often rough, above all where it was found with X-rays, which hardly see H and put it too near the atom that it is bonded to."], "notes_on_the_results": {"notes": ["DFT reaches this structure both by itself and after a learned potential has taken the relaxation's first steps. No distortion of lower symmetry was looked for, except any that an order of spins or orbitals brings, so the crystal may be unstable against one.", "The lowest orders that were compared lie within 1 meV per magnetic atom of each other, so in this method the crystal would order only below about 10 K, if at all, unless other pairs of spins couple more strongly.", "Its volume ends 7% smaller than in the measured structure from which it began. The calculation leaves out thermal and zero-point expansion.", "The strongest bonds, judged by their lengths, form separate NiH₂₂C₁₈O₁₄ groups, and the shortest contact between those is H–O at 1.57 Å. Between atoms other than H it is O–O at 2.58 Å.", "The formation energy is relative to ferromagnetic fcc Ni, H₂ molecules, graphite and O₂ molecules."]}, "run_times": {"relaxation_and_ground_state": ["The learned potential PET-OMat, first guess at the structure, which DFT may not use (55 atoms): 27 s on 4 vCPUs (Intel Xeon).", "r²SCAN+rVV10 single point, 16 runs: from 6 s (55 atoms, 16 k-points, spin-polarised, light settings) to 57 s (55 atoms, 36 k-points, spin-polarised, light settings) on 16 vCPUs, summing to 5.0 min.", "r²SCAN+rVV10 relaxation, 7 runs (spin-polarised): from 8 s (55 atoms, 16 k-points, 2 steps) to 1.7 min (110 atoms, 48 k-points, 2 steps) on 16 vCPUs, summing to 5.8 min.", "r²SCAN+rVV10 single point with band energies, 2 runs (110 atoms, 48 k-points, spin-polarised): 58 s (bands at 56 k-points) and 2.1 min (bands at 29 k-points) on 16 vCPUs.", "Together these used 3.7 vCPU-hours."]}}